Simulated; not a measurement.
{"formula": "Li2MoO4", "space_group": "R-3", "property": "sound speeds, the Debye temperature, and rough estimates of the thermal conductivity", "method": {"name": "Christoffel's equation for sound, starting from the crystal as relaxed in rev-vdW-DF2", "program": "VASP 6.6.1", "run_in": "rev-vdW-DF2", "by_quantity": ["Debye temperature, longitudinal speed of sound, transverse speed of sound: rev-vdW-DF2, from the elastic constants"], "in_general": "The elastic constants, from strained cells in the ground state's own method, give the speeds and the Debye temperature. Cahill's model gives the conductivity of a glass, and Slack's formula a rough one for the crystal, with no scattering calculated and the anharmonicity guessed from Poisson's ratio. In our test on 51 measured crystals, with r²SCAN's elastic constants, Slack's was typically off by a factor of 2.6, either way. The ground state's own program gives the stresses. Our own scripts fit the elastic constants to them, and apply the published formulas."}, "caution": "Some of these results are doubtful; see the notes after them.", "values": {"longitudinal_sound_speed_of_a_polycrystal_in_km/s": 4.74, "shear_sound_speed_of_a_polycrystal_in_km/s": 2.38, "Debye_mean_of_the_sound_speeds_in_km/s": 2.64, "highest_sound_speed_in_any_direction_in_km/s": 5.43, "lowest_sound_speed_in_any_direction_in_km/s": 2.12, "acoustic_impedance_of_a_polycrystal_in_MRayl": 14.3, "Debye_temperature_from_the_elastic_constants_in_K": 329, "least_lattice_thermal_conductivity_at_300_K_by_Cahill's_model_in_W/(m_K)": 0.84, "lattice_thermal_conductivity_at_300_K_by_Slack's_formula_in_W/(m_K)": 0.4}, "structure": {"cell": {"a": 14.38, "c": 9.599}, "sites": [["Li", "18f", 0.0189, 0.2114, 0.4143], ["Li", "18f", 0.0225, 0.2135, 0.0847], ["Mo", "18f", 0.0187, 0.2143, 0.7495], ["O", "18f", 0.0014, 0.3281, 0.7486], ["O", "18f", 0.087, 0.213, 0.5955], ["O", "18f", 0.0886, 0.2141, 0.9029], ["O", "18f", 0.0981, 0.2094, 0.2499]], "relaxed_in": "rev-vdW-DF2", "starting_structure": "a measured one from the Crystallography Open Database"}, "notes_on_the_results": {"notes": ["Sound, from the elastic constants by VASP's rev-vdW-DF2: in a polycrystal 4.74 km/s lengthwise and 2.38 in shear, from a bulk modulus of 45.0 GPa, a shear modulus of 17.1 GPa and a density of 3.02 g/cm³. Its acoustic impedance is 14.3 MRayl.", "The three waves' speeds in km/s are 4.69, 2.31 and 2.12 along a; 5.43, 2.31 and 2.31 along c. Over all directions they range from 2.12 to 5.43.", "Debye temperature: 329 K, from a mean speed of 2.64 km/s, which is over the single crystal's directions and weights the slowest waves most.", "Cahill's model gives 0.84 W/(m K) at 300 K for the conductivity that its lattice would have as a glass, which is roughly the least that it could have.", "Slack's formula gives 0.45 W/(m K) at 300 K, for 42 atoms in the primitive cell and a Grüneisen parameter of 1.98, which is only guessed from Poisson's ratio, 0.33. No scattering of phonons was calculated. That is under the value for a glass, so one of the two estimates has failed here."]}, "run_times": {"this_calculation": ["The learned potential PET-OMat, finite-difference Hessian to precondition DFT's relaxation, 5 runs (42 atoms): 12 to 23 s each on 4 vCPUs (AMD EPYC), summing to 1.7 min.", "VASP, rev-vdW-DF2 relaxation in a fixed cell for the elastic constants, 5 runs (42 atoms, 32 k-points): from 6.6 min (2 steps) to 28 min (4 steps) on 32 vCPUs, summing to 1.7 h.", "Together these used 55 vCPU-hours."]}}